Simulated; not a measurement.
{"film": "NbSi2", "face": "NbSi₂(10-12)", "precursor": "Nb(CH3O)5", "co_reactants": ["SiH3N(CH3)2"], "about": "A calculated cycle of thermal atomic layer deposition (ALD), in growth on one face of the film itself, so it says nothing of nucleation on another material. Its values are calculated, and use a measurement only where they say so. The precursor and the process may never have been tried, and volatility wasn't calculated. * marks an adsorbed species, (g) a gas and (s) a solid. Formulas show which atoms are joined, and no multiple bonds.", "caveat": "In rev-vdW-DF2's tests of this slab with Cl, CO and an adatom, a finer k-mesh than the energies' moved an energy of adsorption by up to 0.006 eV (0.5%), a wider cell (where the site was the same) by 0.01 eV (1.0%), and more held layers by 0.03 eV (2.5%), where the percentages are of those energies' mean size.", "series": ["Thermal ALD on NbSi₂(10-12) with SiH3N(CH3)2, in which the metal's precursor changes", "Thermal ALD on NbSi₂(10-12) from Nb(CH3O)5, in which the co-reactant changes", "Thermal ALD from Nb(CH3O)5 and SiH3N(CH3)2, in which the film or its face changes"], "conditions": "Nb(CH3O)5 at 10 Pa for 2 s, then SiH3N(CH3)2 at 100 Pa for 10 s, each followed by 5 s in vacuum. Single Nb(CH3O)5 units are in equilibrium with larger molecules, which are taken to land as such units with no barrier.", "method": {"slab": "The slab was cut from the crystal at rev-vdW-DF2's lattice (a = 4.810, c = 6.607 Å), and is 7.6 Å thick, with its lowest 52% of atoms held and Si outermost. In rev-vdW-DF2 it had the lowest surface energy, by only 1 to 3%, of 24 endings of 6 low-index faces that aren't polar, each in its smallest cell, at chemical potentials midway between those of the film's equilibria with its two neighbouring solids.", "dft": "Plane-wave PAW DFT in our DFT code. Each adsorbed fragment and each step was calculated alone on a slab about 11 to 14 Å wide. Learned potentials proposed poses and paths, and rev-vdW-DF2 gave the structures and the adsorbates' harmonic vibrations. r²SCAN+rVV10, optB88-vdW and RPBE are single points on those. optB88-vdW is close kin to rev-vdW-DF2, so their agreement shows little. RPBE has no dispersion, and can leave a molecule unbound on those structures, which acts as a false barrier to its landing, so its kinetics means little for bulky precursors.", "network": "The steps were listed by rule: the loss of each ligand, the scissions of small fragments, chosen transfers of H and of ligands, and the ways to volatile products. A step outside that list may be faster. A metal complex or silane that any of our cycles doses is taken only in the pose in which it lands, even where a step makes it on the face. Some have a form that is lower by 0.2 to about 2 eV, so such a step can be far too slow. A larger ligand breaks down only by the one or two routes that a rough search with the learned potential PET-MAD found easiest, and takes H in one order. That choice matters: for one Ru precursor, adding other cycles' carbon fragments cut the growth 7 to 600 times, and the precursor's own deposition thousands of times.", "rates": "Harmonic transition-state theory, on the adsorbates' own modes less a saddle's lowest, with those under 50 cm⁻¹ raised to that, and ideal gases with their full entropy. There's no tunnelling, and equivalent paths count once. Diffusion and a molecule's landing in its adsorbed state are assumed to have no barrier. An atom joins or leaves a solid, with no barrier, as a bare adatom. On a flat face a lone one usually lies well above the solid, so the last ligand may leave more easily at a real step or island. A metal atom can also do so with one of the face's O, as at a kink, and in a further run with one halogen. Either can give etching, which may or may not be real. Where DFT's layers of a compound film's own elements, or of Al or Zn, gather into islands, atoms also pass straight between those and the solids, which can speed etching as well as growth, though a step's values are a lone adatom's. Other atoms first have to leave theirs.", "simulation": "Our own mean-field rate equations, with 15 sites a nm² and nothing fitted to measurements, ran from the clean face for up to 100 cycles. Residues can go on building up for thousands, so even a growth that isn't marked as still changing may later fall, or stop. By-products never return, one with a metal, Si or B but no C or H leaves no faster than its vapour pressure in that functional allows (where it isn't also a reactant, and the calculated solids and 100 Pa of O2 can make it up; RPBE's is often many powers of ten above the others', and can give false etching), and the face keeps its structure. In a cycle, residues stay on top and block the face, and a solid that their chemical potentials favour is only noted. The precursor was also run by itself, on the steps that all its cycles on this face share, and once more with its metal's carbides, nitrides, oxides and phosphides free to grow and one atomic layer of the film within reach. Any carbon of its own can also become graphite, with no barrier, in a third such run, and in no other. In those three its own O, and its N except on a nitride, are crowded as its other fragments are. No other solid has a surface of its own, so the model can miss the growth of an oxide that ends a real window. The cycles ended sooner only where they repeated exactly, or were very slow to integrate. Any others are marked as still changing if their deposit varied by over 5% plus 0.005 atoms a nm² in the last 30, unless they swing. A swing's mean can depend on the time steps. The metal and each calculated compound of the film's two elements can grow, with no barrier to nucleation or to mixing, though a bare metal atom reaches a compound only through its pure solid, and one atomic layer of the earlier film can react in each cycle, or in the whole of a reactant's run by itself. Many windows rest on that depth. Si or B that nothing takes up stays adsorbed, so its dose limits itself by assumption. Bare foreign adatoms that are under 1e-20 a site name no solid, unless the face also holds islands of them, or bare carbon chains.", "crowding": "A fragment's binding weakens as in DFT's layers of it, or of one with the same two or more atoms other than H, and steeply beyond the densest, which a small cell can make too sharp for a large ligand. Any other, and NH3, is raised by the layer's spreading pressure times its van der Waals footprint, and if it's volatile by at most its binding. Any attraction in DFT's layers is left out, unless single atoms gather into islands. A gas with a calculated vapour pressure counts as volatile above 1e-4 Pa, a sharp switch that can itself start or stop the growth. Only this cycle's own layers lend their curves, so another cycle on this face may crowd the same fragment differently. A molecule that may lie on top of the layer takes almost no room, so one that evaporates slowly can pile up past a layer. A metal complex's saddle is raised as its reactants are, and any other by the mean of its two sides. There are no hydrogen bonds between unlike species, so NH3 and H2O are hindered too much. In 5678 of our rev-vdW-DF2 calculations of a fragment or a saddle in a layer of another, made after this rule was chosen, the mean rise was 0.52 eV, and 0.80 eV by this rule, whose mean error was 0.50 eV (77% of the rises' mean size). 40% of those layers were of O, CO, Cl or F, and 75% on pure metals. A full layer can jam, since a step's products need their whole size in it, which can give a false lack of growth. Growth can be very sensitive to those sizes: making one residue 7% smaller cut one cycle's a hundredfold, and giving fragments that differ only in H their own sizes, in place of one, moved some onsets by over 200 K, in several functionals alike. The model also assumes that H crowds only H, that bare metal atoms crowd only each other, that a co-reactant's own O, N, halogen, Si, B, Al or Zn species crowd only each other (but for O beside a halide or oxide precursor), and that all the rest crowd each other. In DFT's layers those groups do crowd each other. The assumption stands in for a real layer's defects and for reactions on top of it, so the groups' amounts can add up to more than a real face holds. One further run has a single group. Where a layer was calculated in two cells, and its lone fragment binds more strongly in the wider one than in the narrower, that gain is left out, as is any smaller repulsion."}, "checks_against_measurements": ["This model missed our pass mark against published processes (70% of each outcome right, and temperatures within 50 K, better than guessing their median and 75% in order). So did an earlier version, whose cases guided its changes. It ran at its own doses, on flat faces, and is fitted to no case, but wasn't built blind to any. Growth counted, self-limited or not, at any temperature that the paper tried, unless one foreign solid stayed favoured. The figures are rev-vdW-DF2's. Its new cases are too few for a pass. Of 6 processes that grew the metal, it grew it in 3, but all of those are just old cases with one more dose. In 6 that grew an oxide or a nitride, it grew no metal, but nothing else either. For 7 precursors, its temperatures of decomposition were a mean 219 K from the published ones (42% of the absolute temperature; +162 K with its sign), or 120 K (23%; +40 K) if their carbon can become graphite, against 85 K for guessing their median. Many of the published ones are only upper bounds, and one is disputed. On the old cases, which are no test of the changes, it grew the metal in 19 of the 24 that did (RPBE in 4, and rev-vdW-DF2 in 2 if every adsorbate crowds every other), and wrongly in 3 of the 11 that didn't. It was off by 78 K (16%; +58 K) in 18 lowest reported temperatures of growth, against 47 K for guessing, and by 267 K (50%; +255 K) in 8 of decomposition, or 126 K (24%; +37 K) with graphite, against 86 K. Temperatures outside 50 to 650 °C count as those ends, and without graphite 9 of the 15 precursors didn't decompose below 650 °C. Most of the processes that grew the metal burn the ligands of Ru, Rh or Ir, and none confirms the model's growth from a chloride, or of a silicide or an aluminide.", "Against the tabulated enthalpies of 26 whole reactions of 12 precursors (halides, carbonyls and RuO₄), for each molecule of precursor, the mean absolute error was 1.57 eV (47% of the mean size) in rev-vdW-DF2, 1.59 (47%) in r²SCAN+rVV10, 1.94 (57%) in optB88-vdW and 1.76 (52%) in RPBE. Every one was too far uphill in every method, so the methods' spread doesn't show this error. VASP repeated three of them in all but RPBE, and was a further 0.05 to 0.36 eV uphill (2% to 13% of the error). In rev-vdW-DF2, 93 differences between them of over 0.3 eV (5.1 on average) were 15% off, and 95% had the right sign. So rev-vdW-DF2 missed our pass mark (0.5 eV and 15%). For 3 that burn two precursors' ligands, the mean absolute error was 5.53 eV (8.9% of the mean size) in rev-vdW-DF2, 4.46 (7.1%) in r²SCAN+rVV10, 5.67 (9.1%) in optB88-vdW and 4.88 (7.8%) in RPBE. So rev-vdW-DF2 missed our pass mark (the same).", "Against 15 barriers of small molecules on Ru, Rh, Ir and NiAl, derived from measurements (three are those of functionals that match molecular beams, one of them RPBE), the mean absolute error was 0.41 eV (46% of the mean size) in rev-vdW-DF2, 0.50 (55%) in r²SCAN+rVV10, 0.35 (39%) in optB88-vdW and 0.16 (18%) in RPBE. On average rev-vdW-DF2 put the 7 from the gas 0.56 eV (77%) too low, the 5 splittings on the surface 0.29 eV (31%) too low and the 3 recombinations 0.28 eV (22%) too high. In rev-vdW-DF2, 29 differences between them of over 0.2 eV (0.87 on average) were 58% off, and 86% had the right sign. So rev-vdW-DF2 missed our pass mark (0.2 eV and 25%, with differences under 50% off and 85% right in sign). RPBE met it. Trends between faces are barely tested. No measured case had a halogen, a precursor or a large ligand, or was on Mo or a silicide.", "Against 9 binding energies of H, O and small molecules on Ru, Rh and Ir, derived from measurements, the mean absolute error was 0.33 eV (29% of the mean size) in rev-vdW-DF2, 0.49 (43%) in r²SCAN+rVV10, 0.33 (29%) in optB88-vdW and 0.29 (25%) in RPBE. In rev-vdW-DF2, all of them were too strong. RPBE's error is mostly that of NH₃ and two alkanes, which it binds too weakly or not at all. In rev-vdW-DF2, 7 differences between them of over 0.2 eV (0.61 on average) were 25% off, and 100% had the right sign. So rev-vdW-DF2 missed our pass mark (0.2 eV and 25%, with differences under 50% off and 85% right in sign). Trends between faces are barely tested. No measured case had a halogen, a precursor or a large ligand, or was on Mo or a compound."], "this_network": {"fragments": 72, "steps": {"with a saddle": 117, "with no saddle on their lowest proposed path": 2, "with an estimated top": 1}, "layers": 20}, "how_steps_are_given": "Each functional's list is the reaction energy and the barrier (electronic, in eV), and log10 of the rate constant per second at 200, 300 and 400 °C. All are for the bare face, and count from reactants that lie apart, so crowding changes them. A rate is the constant times each reactant's coverage, and a landing's is for one site at its dose's pressure. The bonds and the prefactor are rev-vdW-DF2's, and the prefactor goes with the electronic barrier at 300 °C. The lists of fastest steps rank only scissions, chosen transfers and desorption, and not additions or most other reverse steps, which may be faster.", "cycle": {"simulation": "rev-vdW-DF2's at 650 °C", "outcome": "self-limited growth, with solid SiO2 favoured", "its last cycle's balance for each Nb atom, to two figures, without traces but with side reactions, which an endless supply of gas can make huge": "Nb(CH3O)5(g) + 2 SiH3N(CH3)2(g) → NbSi2(s) + 1.1 CH3NCH2(g) + 0.19 HCHO(g) + 0.47 C2H2(g) + 0.92 HCN(g) + 4.8 CO(g) + 13 H2(g)", "route": "One closed route along that cycle's net flows, for one unit of NbSi2. Others run beside it, so its net reaction needn't be the balance.", "net": {"reaction": "Nb(CH3O)5(g) + 2 SiH3N(CH3)2(g) → NbSi2(s) + 2 CH3NCH2(g) + 5 CO(g) + 23/2 H2(g)", "electronic energy, and free energy at 200, 300 and 400 °C with each gas at 1 bar, in eV": {"rev-vdW-DF2": [12.17, 0.43, -1.53, -3.51], "r²SCAN+rVV10": [13.63, 1.9, -0.07, -2.04], "optB88-vdW": [12.46, 0.72, -1.24, -3.22], "RPBE": [10.6, -1.14, -3.1, -5.08]}, "agreement": "The functionals agree on the sign at 300 °C, where they differ by up to 3.03 eV, or 204% of its mean size.", "by_other_methods": {"about": "Enthalpy at 298 K, partly from measurement. The gases and the solid's free atoms are in each method, in Gaussians, with rev-vdW-DF2's vibrations. The atoms condense by their elements' measured enthalpies of sublimation (CRC Handbook, 2000), and a compound forms from its elements in rev-vdW-DF2. It has no spin–orbit coupling, whose lowering of a heavy atom would put deposition further downhill. No rate or simulation uses it. Against the tabulated enthalpies of 12 reductions of gaseous halides and oxides by H₂, the mean absolute error was 0.46 eV (20% of the mean size) in ωB97M-V, 0.55 (23%) in ωB97M(2) and 0.35 (15%) in CCSD(T). So ωB97M-V missed our pass mark (0.5 eV and 15%). On the 26 reactions by which the slabs' methods were checked, the mean absolute error was 0.72 eV (21% of the mean size) in ωB97M-V, 0.85 (25%) in ωB97M(2) and 0.32 (9.4%) in CCSD(T). On the 3 that burn ligands, the mean absolute error was 1.68 eV (2.7% of the mean size) in ωB97M-V, 1.68 (2.7%) in ωB97M(2) and 0.32 (2.1%) in CCSD(T) (on the 1 that gave a value). No scored case had Rh or Ir.", "enthalpy_at_25_°C_eV": {"CCSD(T)": 8.1, "ωB97M-V": 8.55, "ωB97M(2)": 8.61}}}, "doses": [{"dose": "Nb(CH3O)5", "sum": "Nb(CH3O)5(g) + 2 Si* → NbSi2(s) + 5 CO(g) + 15/2 H2(g)", "steps": [{"step": "Nb(CH3O)5(g) → Nb(CH3O)5*", "rev-vdW-DF2": [-2.5, 0.0, 3.7, 3.7, 3.6], "r²SCAN+rVV10": [-2.87, 0.0, 3.7, 3.7, 3.6], "optB88-vdW": [-2.5, 0.0, 3.7, 3.7, 3.6], "RPBE": [-0.08, 0.0, -6.1, -6.0, -5.9]}, {"step": "Nb(CH3O)5* → Nb(CH3O)4* + CH3O*", "rev-vdW-DF2": [-0.51, 0.12, 12.1, 12.3, 12.4], "r²SCAN+rVV10": [-0.53, 0.12, 12.1, 12.3, 12.4], "optB88-vdW": [-0.5, 0.11, 12.1, 12.3, 12.5], "RPBE": [-0.76, 0.0, 13.0, 13.1, 13.1], "bonds_at_the_saddle": "Nb–O 2.84 Å", "log10_prefactor": 13.3}, {"step": "Nb(CH3O)4* → Nb(CH3O)3* + CH3O*", "note": "Its lowest proposed path had no saddle. Any further barrier is the height of a pose on that path over the lowest one.", "rev-vdW-DF2": [-0.45, 0.02, 13.0, 13.1, 13.1], "r²SCAN+rVV10": [-0.45, 0.03, 13.0, 13.1, 13.1], "optB88-vdW": [-0.41, 0.02, 13.0, 13.1, 13.1], "RPBE": [-0.51, 0.0, 13.0, 13.1, 13.1], "log10_prefactor": 13.3}, {"step": "Nb(CH3O)3* → Nb(CH3O)2* + CH3O*", "rev-vdW-DF2": [-0.41, 0.28, 10.2, 10.7, 11.0], "r²SCAN+rVV10": [-0.5, 0.02, 12.9, 12.9, 13.0], "optB88-vdW": [-0.39, 0.22, 10.8, 11.2, 11.4], "RPBE": [-0.59, 0.34, 9.4, 10.1, 10.5], "bonds_at_the_saddle": "Nb–O 2.65 Å", "log10_prefactor": 13.1}, {"step": "Nb(CH3O)2* → Nb(CH3O)* + CH3O*", "rev-vdW-DF2": [-0.32, 0.12, 11.5, 11.7, 11.9], "r²SCAN+rVV10": [-0.38, 0.13, 11.4, 11.7, 11.8], "optB88-vdW": [-0.29, 0.11, 11.6, 11.8, 12.0], "RPBE": [-0.33, 0.01, 12.7, 12.7, 12.7], "bonds_at_the_saddle": "Nb–O 2.99 Å", "log10_prefactor": 12.8}, {"step": "Nb(CH3O)* → Nb* + CH3O*", "rev-vdW-DF2": [0.53, 1.21, -1.5, 0.7, 2.3], "r²SCAN+rVV10": [0.28, 1.11, -0.4, 1.7, 3.1], "optB88-vdW": [0.52, 1.19, -1.2, 1.0, 2.5], "RPBE": [0.91, 1.45, -4.0, -1.3, 0.6], "bonds_at_the_saddle": "Nb–O 2.70 Å", "log10_prefactor": 11.4}, {"step": "CH3O* → CH3* + O*", "times": "5", "rev-vdW-DF2": [-1.26, 1.38, -0.2, 2.3, 4.0], "r²SCAN+rVV10": [-1.35, 1.46, -1.0, 1.6, 3.4], "optB88-vdW": [-1.32, 1.27, 1.1, 3.3, 4.8], "RPBE": [-1.09, 1.47, -1.1, 1.5, 3.3], "bonds_at_the_saddle": "C–O 2.10 Å", "log10_prefactor": 14.4}, {"step": "CH3* → CH2* + H*", "times": "5", "rev-vdW-DF2": [0.09, 0.91, 4.4, 5.9, 6.9], "r²SCAN+rVV10": [0.06, 0.94, 4.1, 5.6, 6.7], "optB88-vdW": [0.11, 0.94, 4.1, 5.6, 6.7], "RPBE": [0.25, 0.93, 4.2, 5.7, 6.7], "bonds_at_the_saddle": "C–H 1.76 Å", "log10_prefactor": 13.9}, {"step": "CH2* → CH* + H*", "times": "5", "rev-vdW-DF2": [-0.16, 0.54, 8.4, 9.2, 9.8], "r²SCAN+rVV10": [-0.18, 0.64, 7.4, 8.4, 9.1], "optB88-vdW": [-0.17, 0.58, 8.0, 8.9, 9.5], "RPBE": [-0.1, 0.6, 7.8, 8.7, 9.4], "bonds_at_the_saddle": "C–H 1.62 Å", "log10_prefactor": 14.0}, {"step": "CH* → C* + H*", "times": "5", "rev-vdW-DF2": [0.58, 1.52, -1.7, 0.9, 2.7], "r²SCAN+rVV10": [0.68, 1.69, -3.5, -0.6, 1.5], "optB88-vdW": [0.6, 1.57, -2.3, 0.4, 2.3], "RPBE": [0.72, 1.64, -3.0, -0.1, 1.9], "bonds_at_the_saddle": "C–H 1.64 Å", "log10_prefactor": 14.3}, {"step": "C* + O* → CO*", "times": "5", "rev-vdW-DF2": [1.03, 2.07, -9.0, -5.1, -2.4], "r²SCAN+rVV10": [1.07, 2.2, -10.4, -6.3, -3.5], "optB88-vdW": [1.15, 2.17, -10.1, -6.0, -3.2], "RPBE": [0.53, 1.96, -7.8, -4.2, -1.6], "bonds_at_the_saddle": "C–O 1.76 Å", "log10_prefactor": 13.1}, {"step": "CO* → CO(g)", "times": "5", "rev-vdW-DF2": [1.41, 1.41, 1.3, 3.7, 5.4], "r²SCAN+rVV10": [1.46, 1.46, 0.8, 3.3, 5.1], "optB88-vdW": [1.37, 1.37, 1.7, 4.1, 5.8], "RPBE": [1.02, 1.02, 5.4, 7.2, 8.4], "log10_prefactor": 16.2}, {"step": "2 H* → H2*", "times": "15/2", "note": "Its top is the highest of several saddles.", "rev-vdW-DF2": [0.68, 1.35, -0.7, 1.9, 3.7], "r²SCAN+rVV10": [0.78, 1.51, -2.5, 0.4, 2.5], "optB88-vdW": [0.68, 1.31, -0.3, 2.2, 4.0], "RPBE": [0.61, 1.27, 0.1, 2.6, 4.3], "bonds_at_the_saddle": "H–H 0.77 Å", "log10_prefactor": 13.7}, {"step": "H2* → H2(g)", "times": "15/2", "rev-vdW-DF2": [0.23, 0.23, 13.0, 13.1, 13.1], "r²SCAN+rVV10": [0.3, 0.3, 12.4, 12.8, 13.1], "optB88-vdW": [0.16, 0.16, 13.0, 13.1, 13.1], "RPBE": [0.02, 0.02, 13.0, 13.1, 13.1], "log10_prefactor": 15.1}, {"step": "Nb* → Nb(s)", "reaction_energy_eV": {"rev-vdW-DF2": -0.3, "r²SCAN+rVV10": 0.05, "optB88-vdW": -0.34, "RPBE": -0.16}}, {"step": "1/2 Nb(s) + Si* → 1/2 NbSi2(s)", "times": "2", "reaction_energy_eV": {"rev-vdW-DF2": -0.68, "r²SCAN+rVV10": -0.78, "optB88-vdW": -0.56, "RPBE": -0.66}}]}, {"dose": "SiH3N(CH3)2", "sum": "2 SiH3N(CH3)2(g) → 2 CH3NCH2(g) + 4 H2(g) + 2 Si*", "steps": [{"step": "SiH3N(CH3)2(g) → SiH3N(CH3)2*", "times": "2", "rev-vdW-DF2": [-1.71, 0.0, 5.0, 4.9, 4.9], "r²SCAN+rVV10": [-1.84, 0.0, 5.0, 4.9, 4.9], "optB88-vdW": [-1.52, 0.0, 5.0, 4.9, 4.9], "RPBE": [-0.55, 0.0, 4.3, 3.5, 2.9]}, {"step": "SiH3N(CH3)2* → N(CH3)2* + SiH3*", "times": "2", "rev-vdW-DF2": [-0.28, 0.31, 10.2, 10.7, 11.0], "r²SCAN+rVV10": [-0.3, 0.38, 9.4, 10.0, 10.5], "optB88-vdW": [-0.41, 0.31, 10.1, 10.7, 11.0], "RPBE": [-0.23, 0.35, 9.8, 10.3, 10.7], "bonds_at_the_saddle": "N–Si 2.53 Å", "log10_prefactor": 13.4}, {"step": "N(CH3)2* → CH3NCH2* + H*", "times": "2", "rev-vdW-DF2": [0.27, 1.36, 0.0, 2.3, 3.9], "r²SCAN+rVV10": [0.28, 1.52, -1.8, 0.8, 2.6], "optB88-vdW": [0.28, 1.45, -1.0, 1.4, 3.1], "RPBE": [0.38, 1.46, -1.1, 1.4, 3.1], "bonds_at_the_saddle": "C–H 1.50 Å", "log10_prefactor": 14.2}, {"step": "CH3NCH2* → CH3NCH2(g)", "times": "2", "rev-vdW-DF2": [1.84, 1.84, -0.5, 2.7, 5.0], "r²SCAN+rVV10": [1.97, 1.97, -1.9, 1.6, 4.0], "optB88-vdW": [1.84, 1.84, -0.5, 2.7, 5.0], "RPBE": [0.87, 0.87, 9.8, 11.3, 12.3], "log10_prefactor": 18.9}, {"step": "SiH3* → SiH2* + H*", "times": "2", "rev-vdW-DF2": [-0.4, 0.15, 12.4, 12.5, 12.6], "r²SCAN+rVV10": [-0.42, 0.2, 11.9, 12.1, 12.3], "optB88-vdW": [-0.23, 0.34, 10.4, 10.9, 11.2], "RPBE": [-0.38, 0.17, 12.2, 12.3, 12.5], "bonds_at_the_saddle": "Si–H 2.27 Å", "log10_prefactor": 13.9}, {"step": "SiH2* → SiH* + H*", "times": "2", "rev-vdW-DF2": [-0.38, 0.03, 13.0, 13.1, 13.1], "r²SCAN+rVV10": [-0.47, 0.01, 13.0, 13.1, 13.1], "optB88-vdW": [-0.39, 0.04, 13.0, 13.1, 13.1], "RPBE": [-0.31, 0.08, 12.7, 12.8, 12.8], "bonds_at_the_saddle": "Si–H 1.97 Å", "log10_prefactor": 13.3}, {"step": "SiH* → Si* + H*", "times": "2", "rev-vdW-DF2": [0.01, 0.75, 6.1, 7.4, 8.3], "r²SCAN+rVV10": [0.0, 0.91, 4.4, 6.0, 7.1], "optB88-vdW": [-0.05, 0.79, 5.7, 7.1, 8.1], "RPBE": [0.01, 0.77, 5.9, 7.2, 8.2], "bonds_at_the_saddle": "Si–H 1.95 Å", "log10_prefactor": 14.0}, {"step": "2 H* → H2*", "times": "4", "values": "as above"}, {"step": "H2* → H2(g)", "times": "4", "values": "as above"}]}]}, "competing_reactions": {"fastest_steps_of_each_reactant_and_ligand": {"Nb(CH3O)5*": [{"step": "Nb(CH3O)5* → Nb(CH3O)4* + CH3O*", "values": "as above"}, {"step": "Nb(CH3O)5* + H* → Nb(CH3O)4* + CH3OH*", "rev-vdW-DF2": [0.79, 1.4, -0.5, 2.1, 3.9], "r²SCAN+rVV10": [0.89, 1.55, -2.1, 0.7, 2.7], "optB88-vdW": [0.82, 1.43, -0.8, 1.8, 3.6], "RPBE": [0.32, 1.34, 0.1, 2.6, 4.3], "bonds_at_the_saddle": "Nb–O 2.35 Å, O–H 1.26 Å", "log10_prefactor": 14.4}, {"step": "Nb(CH3O)5* → Nb(CH3O)5(g)", "rev-vdW-DF2": [2.5, 2.5, -3.1, 1.4, 4.5], "r²SCAN+rVV10": [2.87, 2.87, -7.0, -1.9, 1.7], "optB88-vdW": [2.5, 2.5, -3.0, 1.4, 4.5], "RPBE": [0.08, 0.08, 13.0, 13.1, 13.1], "log10_prefactor": 23.4}], "SiH3N(CH3)2*": [{"step": "SiH3N(CH3)2* → SiH2N(CH3)2* + H*", "rev-vdW-DF2": [-0.46, 0.06, 13.0, 13.0, 13.1], "r²SCAN+rVV10": [-0.53, 0.06, 13.0, 13.1, 13.1], "optB88-vdW": [-0.55, 0.08, 12.8, 12.9, 13.0], "RPBE": [-0.49, 0.08, 12.8, 12.9, 13.0], "bonds_at_the_saddle": "Si–H 2.06 Å", "log10_prefactor": 13.6}, {"step": "SiH3N(CH3)2* → N(CH3)2* + SiH3*", "values": "as above"}, {"step": "SiH3N(CH3)2* → SiH3N(CH3)2(g)", "rev-vdW-DF2": [1.71, 1.71, 1.3, 4.4, 6.5], "r²SCAN+rVV10": [1.84, 1.84, -0.1, 3.2, 5.5], "optB88-vdW": [1.52, 1.52, 3.3, 6.0, 7.9], "RPBE": [0.55, 0.55, 13.0, 13.1, 13.1], "log10_prefactor": 19.4}], "CH3O*": [{"step": "CH3O* → CH3* + O*", "values": "as above"}, {"step": "CH3O* → HCHO* + H*", "rev-vdW-DF2": [0.26, 1.55, -2.7, -0.1, 1.7], "r²SCAN+rVV10": [0.25, 1.51, -2.2, 0.3, 2.1], "optB88-vdW": [0.23, 1.63, -3.5, -0.8, 1.2], "RPBE": [0.51, 1.65, -3.7, -0.9, 1.0], "bonds_at_the_saddle": "C–H 1.65 Å", "log10_prefactor": 13.6}]}, "the_precursor_alone": {"about": "One dose and purge of the precursor on the clean face at 400 °C, in rev-vdW-DF2's simulation.", "gases_given_off_less_taken_up_per_nm2": {"H2(g)": 15, "C2H2(g)": 7.5, "Nb(CH3O)5(g)": -3.2, "HCHO(g)": 0.82, "C2H4(g)": 0.029, "CH3OH(g)": 0.013, "CH4(g)": 0.0072}, "left_on_each_nm2": {"O*": 15, "Si*": 1.5, "SiOCH3*": 0.36}, "one_of_its_routes": "3/7 NbSi2(s) + Nb(CH3O)5(g) → 2/7 Nb5Si3(s) + 5/2 C2H2(g) + 5 H2(g) + 5 O*", "steps": [{"step": "Nb(CH3O)5(g) → Nb(CH3O)5*", "values": "as above"}, {"step": "Nb(CH3O)5* → Nb(CH3O)4* + CH3O*", "values": "as above"}, {"step": "Nb(CH3O)4* → Nb(CH3O)3* + CH3O*", "values": "as above"}, {"step": "Nb(CH3O)3* → Nb(CH3O)2* + CH3O*", "values": "as above"}, {"step": "Nb(CH3O)2* → Nb(CH3O)* + CH3O*", "values": "as above"}, {"step": "Nb(CH3O)* → Nb* + CH3O*", "values": "as above"}, {"step": "CH3O* → CH3* + O*", "times": "5", "values": "as above"}, {"step": "CH3* → CH2* + H*", "times": "5", "values": "as above"}, {"step": "CH2* → CH* + H*", "times": "5", "values": "as above"}, {"step": "2 CH* → C2H2*", "times": "5/2", "rev-vdW-DF2": [0.37, 1.13, 1.4, 3.5, 5.0], "r²SCAN+rVV10": [0.37, 1.32, -0.6, 1.9, 3.6], "optB88-vdW": [0.4, 1.22, 0.5, 2.7, 4.3], "RPBE": [0.22, 1.16, 1.1, 3.3, 4.8], "bonds_at_the_saddle": "C–C 1.82 Å", "log10_prefactor": 13.4}, {"step": "C2H2* → C2H2(g)", "times": "5/2", "rev-vdW-DF2": [2.67, 2.67, -10.6, -5.8, -2.4], "r²SCAN+rVV10": [2.96, 2.96, -13.6, -8.3, -4.5], "optB88-vdW": [2.61, 2.61, -9.9, -5.2, -1.9], "RPBE": [2.07, 2.07, -4.2, -0.5, 2.1], "log10_prefactor": 17.8}, {"step": "2 H* → H2*", "times": "5", "values": "as above"}, {"step": "H2* → H2(g)", "times": "5", "values": "as above"}, {"step": "Nb* → Nb(s)", "values": "as above"}, {"step": "5/7 NbSi2(s) → 1/7 Nb5Si3(s) + Si*", "times": "2", "reaction_energy_eV": {"rev-vdW-DF2": 0.27, "r²SCAN+rVV10": 0.28, "optB88-vdW": 0.15, "RPBE": 0.23}}, {"step": "1/2 Nb(s) + Si* → 1/2 NbSi2(s)", "times": "2", "values": "as above"}]}, "by_thermodynamics": {"about": "Each reactant's most favourable overall reaction by itself or with the film, whatever its rate, among the calculated solids and this network's gases, by rev-vdW-DF2's free energy at 300 °C.", "Nb(CH3O)5": {"reaction": "13/6 NbSi2(s) + Nb(CH3O)5(g) → 5/2 SiO2(s) + 19/6 NbC(s) + 11/6 SiC(s) + 15/2 H2(g)", "electronic energy, and free energy at 200, 300 and 400 °C with each gas at 1 bar, in eV": {"rev-vdW-DF2": [-8.63, -12.94, -13.51, -14.09], "r²SCAN+rVV10": [-9.37, -13.68, -14.24, -14.82], "optB88-vdW": [-9.57, -13.88, -14.44, -15.02], "RPBE": [-5.64, -9.95, -10.52, -11.1]}, "agreement": "The functionals agree on the sign at 300 °C, where they differ by up to 3.92 eV, or 30% of its mean size."}, "SiH3N(CH3)2": {"reaction": "7/12 NbSi2(s) + SiH3N(CH3)2(g) → 1/4 Si3N4(s) + 7/12 NbC(s) + 17/12 SiC(s) + 9/2 H2(g)", "electronic energy, and free energy at 200, 300 and 400 °C with each gas at 1 bar, in eV": {"rev-vdW-DF2": [-1.66, -3.95, -4.28, -4.62], "r²SCAN+rVV10": [-1.75, -4.05, -4.38, -4.72], "optB88-vdW": [-1.89, -4.18, -4.51, -4.85], "RPBE": [-0.48, -2.78, -3.11, -3.45]}, "agreement": "The functionals agree on the sign at 300 °C, where they differ by up to 1.40 eV, or 34% of its mean size."}}, "decomposition_in_the_gas": {"method": "Single points in Gaussian bases in our DFT code, on PBE0-D3(BJ) structures, for the single steps that a search with the learned potential OrbMol-v2 found likeliest. Saddles have transition-state theory's rates, and bonds that break without one a ceiling, from rejoining at every collision. The rates are for 10 Pa of the vapour in 100 Pa of N2, and are forward ones alone, so less is lost where the products rejoin. Surfaces, chains and routes of several steps aren't counted, and can be far faster. Against 5 measured rates of silanes' and aluminium alkyls' eliminations at high pressure, the rates were off by a mean factor of 18.1 in ωB97M-V, 19.8 in PBE0-D3(BJ) and 86.0 in r²SCAN-D4. As free-energy barriers, in ωB97M-V, 8 differences between them of over 0.2 eV (0.68 on average) were 29% off, and 100% had the right sign. So ωB97M-V missed our pass mark (tenfold, with differences under 50% off and 85% right in sign). No transition metal's rate was checked, nor the slowing at low pressure. These rates aren't in the simulation.", "Nb(CH3O)5": {"fastest_at_400_°C": "Nb(CH3O)5 → Nb(CH3O)3(HCHO) + CH3OH", "doubts": ["Some of these results are doubtful; see the notes after them."], "log10 of the calculated channels' forward rate per second at 200, 300 and 400 °C": {"ωB97M-V": [-7.9, -4.1, -1.6], "PBE0-D3(BJ)": [-6.3, -3.0, -0.7], "r²SCAN-D4": [-6.2, -2.9, -0.6], "ωB97M(2)": [-7.8, -3.9, -1.5], "CCSD(T)": [-7.5, -3.8, -1.3]}, "notes_on_the_results": {"doubts": ["The total lacks Nb(CH3O)5 → NbH(CH3O)4 + HCHO, which has no rate but may be faster.", "The splitting of Nb2(CH3O)10 isn't counted as decomposition. In ωB97M-V, 0.433% of the formula units in 10 Pa are single Nb(CH3O)5 at 100 °C, and 100% at 400 °C. The total lacks their reactions with each other, and the oligomers' own channels."]}}, "SiH3N(CH3)2": {"fastest_at_400_°C": "SiH3N(CH3)2 → SiHN(CH3)2 + H2", "log10 of the calculated channels' forward rate per second at 200, 300 and 400 °C": {"ωB97M-V": [-14.8, -9.8, -6.3], "PBE0-D3(BJ)": [-13.4, -8.7, -5.3], "r²SCAN-D4": [-12.9, -8.3, -4.9], "ωB97M(2)": [-15.8, -10.6, -7.0], "CCSD(T)": [-15.0, -10.0, -6.5]}}}}, "simulated_growth": {"about": "Simulated every 25 °C. Growth is the metal's atoms a nm² in the last cycle, and counts from 0.15. It's unlimited, as in chemical vapour deposition, if it's over 30 or if a dose of the precursor by itself still deposits over a quarter as much after 200 to 1,900 s of it, on the shared steps, which lack any traps or routes that this cycle's add. That deposit may then still be changing, by tenfold or more. What one reactant deposits otherwise is named at about that share, and etching is a net loss of the metal. Such rates assume an endless supply of gas. Self-limited growth needn't be saturated, since the cycle may clear the residues that stop a reactant by itself. A window is where growth is self-limited, the metal's share of the deposit is within 9 at.% of the film's, the precursor doesn't go on depositing with its residues, and no foreign solid is named. One is named only if it's favoured at the end of every dose (in unlimited growth, of the precursor's), among the elements and the incomplete set of compounds, nearly all binary, that were calculated. The face also has to hold over one atom a nm² of each of its foreign elements, even if only in whole ligands, so a solid may be favoured within a window too. Of several, the one that gains most for each of its atoms is named, though another may be more stable. All four functionals put every checked deposition from a halide, a carbonyl or RuO4 too far uphill, by about half of its enthalpy's mean size, so a lack of growth, or etching, may be false even where they agree.", "doubt": "The precursor's carbon has no sink in the model's main runs, so any that stays shuts the face, and limits the growth by assumption. A lack of deposition by the precursor alone, or a window's upper end, is therefore no sign that it's stable. In the other limit, if its carbon can also become graphite with no barrier, which may be too easy, the precursor alone still stops up to 650 °C in rev-vdW-DF2. Other residues, or fragments that don't reach bare C, can still shut the face, so that is no sign of stability either. Near or below the simulated amounts of O* and Si*, DFT's layers rebuild the face or react, so their saturation is unsure, and a real face may go on reacting.", "rev-vdW-DF2": {"outcomes": {"75 °C": "no growth of NbSi2, with solid NbC favoured", "100 °C": "no growth of NbSi2, with solid C favoured", "125 to 150 °C": "no growth of NbSi2, with solid Si3N4 favoured", "175 to 200 °C": "no growth of NbSi2, with solid SiC favoured", "225 to 625 °C": "no growth of NbSi2, with solid SiO2 favoured", "650 °C": "self-limited growth, with solid SiO2 favoured"}, "°C": [100, 150, 200, 250, 300, 350, 400], "Nb in a cycle": [0, 0.0069, 0.0061, 0, 0, 0, 0], "Si in a cycle": [0.02, 0.014, 0.012, 0, 0, 0, 0], "Nb from the precursor alone, with no sink for its carbon": [0, 0.012, 0, 0, 0, 0, 0], "Nb from the precursor alone, if its residues can form solids, and its carbon graphite, with no barrier": [0, 0.012, 0.025, 0, 0, 0, 0], "still_changing_in_the_last_cycle": "225 °C", "C left in broken ligands by its first dose": [4.3, 5.1, 6.6, 9.7, 6.4, 3.1, 0.36], "at_400_°C_where_the_cycles_give_no_growth": {"left_on_each_nm2": {"Si*": 16, "O*": 15}, "most_limiting_step": "The face is still slowly filling with O, of which the doses remove less than they bring."}}, "r²SCAN+rVV10": {"outcomes": {"100 to 175 °C": "no growth of NbSi2, with solid Si3N4 favoured", "200 °C": "no growth of NbSi2, with solid SiC favoured", "225 to 650 °C": "no growth of NbSi2, with solid SiO2 favoured"}, "°C": [100, 150, 200, 250, 300, 350, 400], "Nb in a cycle": [0, 0, 0.011, 0, 0, 0, 0], "Si in a cycle": [0, 0, 0.021, 0, 0, 0, 0], "Nb from the precursor alone, with no sink for its carbon": [0, 0.012, 0, 0.028, 0, 0, 0], "Nb from the precursor alone, if its residues can form solids, and its carbon graphite, with no barrier": [0, 0.012, 0.0058, 0.032, 0.12, 0, 0], "still_changing_in_the_last_cycle": "200 to 225 °C", "C left in broken ligands by its first dose": [0.022, 1.0, 6.4, 8.7, 7.1, 3.6, 2.8], "at_400_°C_where_the_cycles_give_no_growth": {"left_on_each_nm2": {"O*": 16, "Si*": 16}}}, "optB88-vdW": {"outcomes": {"50 °C": "no growth of NbSi2, with solid NbC favoured", "75 to 100 °C": "no growth of NbSi2, with solid C favoured", "125 to 250 °C": "no growth of NbSi2, with solid Si3N4 favoured", "275 to 650 °C": "no growth of NbSi2, with solid SiO2 favoured"}, "°C": [100, 150, 200, 250, 300, 350, 400], "Nb in a cycle": [0, 0, 0, 0, 0, 0, 0], "Si in a cycle": [0.0086, 0, 0, 0, 0, 0, 0], "Nb from the precursor alone, with no sink for its carbon": [0, 0.019, 0.021, 0, 0, 0, 0], "Nb from the precursor alone, if its residues can form solids, and its carbon graphite, with no barrier": [0, 0.021, 0.014, 0, 0, 0, 0], "still_changing_in_the_last_cycle": "175 and 625 to 650 °C", "C left in broken ligands by its first dose": [4.8, 5.4, 8.6, 7.8, 4.0, 1.3, 0], "at_400_°C_where_the_cycles_give_no_growth": {"left_on_each_nm2": {"O*": 16, "Si*": 14}, "most_limiting_step": "The face is still slowly filling with O, of which the doses remove less than they bring."}}, "RPBE": {"outcomes": {"50 to 75 °C": "no growth of NbSi2", "100 °C": "no growth of NbSi2, with solid Nb6C5 favoured", "125 to 175 °C": "no growth of NbSi2, with solid Si3N4 favoured", "200 to 650 °C": "no growth of NbSi2"}, "°C": [100, 150, 200, 250, 300, 350, 400], "Nb in a cycle": [0, 0, 0, 0, 0, 0, 0], "Si in a cycle": [0.006, 0, 0, 0, 0, 0, 0], "Nb from the precursor alone, with no sink for its carbon": [0, 0, 0, 0, 0, 0, 0], "Nb from the precursor alone, if its residues can form solids, and its carbon graphite, with no barrier": [0, 0, 0, 0, 0, 0, 0], "C left in broken ligands by its first dose": [0, 0, 0, 0, 0, 0, 0], "at_400_°C_where_the_cycles_give_no_growth": {"left_on_each_nm2": {"Si*": 14}, "most_limiting_step": "Nb(CH3O)5* → Nb(CH3O)4* + CH3O*, in the dose and purge of Nb(CH3O)5. Its barrier on the bare face is 0.00 eV. Made ten times faster both ways, it raises the growth a few cycles later from 2.1e-05 to 3.8e-05, the most of 20 tried that pile up no residue. Over the last 20 of 200 more cycles the mean growth is 3.7e-05 with that haste, and 2.1e-05 without."}}, "rev-vdW-DF2, if every adsorbate crowds every other": {"50 °C": "no growth of NbSi2", "75 °C": "no growth of NbSi2, with solid Si3N4 favoured", "100 °C": "no growth of NbSi2, with solid SiC favoured", "125 to 250 °C": "no growth of NbSi2, with solid Si3N4 favoured", "275 to 650 °C": "no growth of NbSi2, with solid SiO2 favoured"}}, "one_simulated_cycle": {"about": "Cycle 20 of rev-vdW-DF2's simulation at 650 °C, on each nm². Only the largest amounts are given.", "doses": [{"dose": "Nb(CH3O)5", "gases_given_off_less_taken_up": {"H2(g)": 5.0, "CO(g)": 2.8, "Nb(CH3O)5(g)": -0.73, "C2H2(g)": 0.34, "HCHO(g)": 0.14}, "left_after_its_purge": {"Si*": 14, "O*": 14}, "change_in_solids": {"NbSi2(s)": 0.73}}, {"dose": "SiH3N(CH3)2", "gases_given_off_less_taken_up": {"H2(g)": 4.3, "SiH3N(CH3)2(g)": -1.4, "CH3NCH2(g)": 0.78, "CO(g)": 0.68, "HCN(g)": 0.67}, "left_after_its_purge": {"Si*": 16, "O*": 13}, "change_in_solids": {}}]}, "simulated_window_up_to_400_°C": {"rev-vdW-DF2": "none", "r²SCAN+rVV10": "none", "optB88-vdW": "none", "RPBE": "none", "agreement": "No functional has one.", "rev-vdW-DF2, if every adsorbate crowds every other": "none"}}